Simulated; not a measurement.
{"film": "amorphous In–Ga–Zn oxide (In:Ga:Zn = 3:1:2)", "defect": "an oxygen vacancy", "method": "Plane-wave PAW DFT in VASP 6.6.1, with the potentials In_d, Ga_d_GW, Zn, O and H, at 450 eV, in a periodic amorphous cell of about 72 metal atoms, made self-consistent at the one k-point (¼, ¼, ¼). Each run begins with a rough one in PBEsol, which in a charged cell gives a BRMIX warning, as it starts from neutral atoms. Every run is a single point at a structure that r²SCAN relaxed in our DFT code, in a cell that a learned potential had quenched. A defect's structure is a minimum from a search about one site. It needn't be the lowest there, nor its charge the stable one. The cell has one defect for about 100 O, and a uniform background cancels any charge. Its O are matched to the perfect film's by the least movement, which also names any vacant site, and a distance from the defect is from the nearest of that site and its H. The O K edge is the absorption of X-rays by one O's 1s electron, in the dipole approximation, as the mean of three polarisations. The cell is made self-consistent, without spin, with a whole 1s electron or half of one taken from that O and from the cell, in the meta-GGA r²SCAN or LAK. With that density held, the empty levels are found at four special k-points. A line's energy is its level, plus the cost in total energy of the whole hole in the same functional, plus one constant for each method, which puts crystalline ZnO's highest peak at 537.6 eV, the median of seven published spectra, which span 1.1 eV. Lines are Gaussians, 1 eV wide at half height, and there are no vibrations or excitations of a second electron. Everything is for 528 to 548 eV. The edge is where the cross-section first reaches 0.25 Mb, the mean energy is weighted by it, and a peak is a maximum that stands out by 3% of the highest. An initial-state shift is the depth of r²SCAN's 1s level with no hole, less the mean in the perfect cell. For that, the levels of the half of the atoms that lie furthest from the defect are aligned with the perfect cell's. The O is the hydroxyl's, or at a vacancy the one within 4 Å whose level the vacancy changes most, up or down. It's compared with the O at the same site of the perfect film. A film's spectrum would be the mean over all its O. The initial-state shifts aren't corrected for the charged defect's periodic images or background. In, Ga and Zn count as bonded to O within 2.65, 2.35 and 2.5 Å, and to H within 2.45, 2.2 and 2.25, and H to O within 1.3.", "film's_making": "The film is modelled by 7 cubic, periodic and stoichiometric cells of 168 atoms, with no surface and no hydrogen of their own. A learned potential cooled each from a melt, at 10 K/ps from 1,900 to 700 K, at no pressure. 1 more of this film's cells was dropped for beginning to crystallise. r²SCAN relaxed the cells to zero pressure, though a cube keeps a shear stress of about 1 GPa, and aged them: it put a vacancy (neutral, and +2) or a proton at each O, or a hydride beside each metal atom, relaxed, undid that and relaxed again, and kept any form that was over 0.04 eV lower with no O–O or metal–metal bond. A wider search can still find lower ones. A sputtered or ALD film isn't made so, and its structure may differ.", "known_errors": "At three sites in r²SCAN with a whole hole, a 3×3×3 mesh in place of the four k-points changed the cross-section by 1% on average, and moved the edge and peaks by at most 0.1 eV, though a faint peak can come or go. No larger cell was tried, and no second code has repeated a spectrum.", "lab_check": "Six measured peaks of crystalline β-Ga₂O₃, In₂O₃ and Mg(OH)₂ were compared with our nearest ones. On the scale that we had fixed beforehand, from the highest peaks of ZnO and MgO, r²SCAN's with a whole hole were 1.0 eV off on average, or 30% of the peaks' spacing, which misses our bar of 15%. That matched different peaks of MgO, so after seeing the spectra we set the scale here on ZnO alone. On it the miss is 0.5 eV (15%) with a whole hole in either functional, which is no fresh test. Half a hole does as well on the oxides, but gives no separate first peak in the hydroxide. The heights weren't checked, and we found no measured spectrum of a film like these or of a defect.", "series": "O K edges: oxygen vacancies in amorphous In–Ga–Zn oxide (In:Ga:Zn = 3:1:2)", "cell": {"name": "cell 2, site 148", "atoms_with_no_defect": "In36 Ga12 Zn24 O96", "side_Å": 12.87, "film's_density_g/cm³": 6.19}, "charge": "+2", "metals_about_the_vacant_site_in_the_perfect_film": "In2Ga", "atoms_within_4_Å_of_the_defect_or_described_below,_by_their_numbers_in_this_cell,_xyz_in_Å": "the vacant site: 0.00 0.00 0.00; O 144: 1.77 1.23 0.14; In 6: 0.25 -1.98 0.84; In 11: -1.66 1.67 -0.71; O 165: 1.78 -1.71 -0.64; O 163: -1.91 1.28 1.44; O 91: -2.64 -0.18 -0.84; Ga 37: 2.40 0.47 1.71; O 93: -0.72 -1.13 2.76; O 125: -1.71 -2.49 0.61; O 123: 1.90 -1.29 2.06; Ga 43: -0.92 0.72 2.86; O 119: 0.88 1.05 2.79; In 21: 3.08 0.21 -1.11; Zn 61: 1.31 3.13 0.26; Zn 51: -2.03 -1.51 -2.29; O 159: -0.58 3.37 -0.08; O 99: -1.12 -0.23 -3.33; Zn 55: -3.38 -0.11 1.01; O 166: -1.40 2.60 -2.59; O 128: 2.41 0.78 -3.09", "about_this_form": ["The perfect film here is a lower form of the cell, to which the search for this defect led.", "The film doesn't go back once this defect is undone, so its changes include a lasting rearrangement."], "O": "atom 144", "is": "the most changed O within 4 Å", "neighbours_(and_how_many_O_each_metal_has)": "Ga at 1.86 Å (5 O), Zn at 1.96 Å (4 O), In at 2.08 Å (6 O)", "from_the_defect_Å": 2.16, "in_the_perfect_film": "Ga at 1.83 Å (4 O), Zn at 2.08 Å (4 O), In at 2.18 Å (6 O), In at 2.35 Å (6 O)", "moved_from_there_Å": 0.8, "initial-state_shift_in_r²SCAN_eV": -0.09, "of_which_the_change_from_the_perfect_film_eV": -0.49, "absorption_in_the_perfect_film": {"cross-section_in_Mb_at_every_0.5_eV_from_528_eV": {"r²SCAN, whole hole": "0.00 0.00 0.00 0.00 0.00 0.00 0.02 0.07 0.17 0.36 0.63 0.89 1.08 1.21 1.13 0.91 0.81 0.79 0.76 0.72 0.66 0.66 0.71 0.71 0.61 0.48 0.41 0.37 0.35 0.35 0.34 0.33 0.33 0.31 0.26 0.24 0.24 0.26 0.28 0.29 0.30", "r²SCAN, half a hole": "0.00 0.00 0.00 0.00 0.00 0.02 0.05 0.10 0.21 0.37 0.56 0.75 0.99 1.15 1.15 1.05 0.96 0.95 0.99 0.94 0.88 0.94 0.94 0.88 0.76 0.63 0.55 0.50 0.48 0.45 0.42 0.42 0.41 0.35 0.29 0.28 0.29 0.30 0.31 0.32 0.31", "LAK, whole hole": "0.00 0.00 0.00 0.00 0.00 0.01 0.03 0.08 0.18 0.37 0.63 0.87 1.06 1.18 1.12 0.90 0.78 0.77 0.74 0.69 0.63 0.63 0.69 0.69 0.59 0.46 0.39 0.35 0.33 0.33 0.33 0.32 0.32 0.30 0.26 0.23 0.23 0.25 0.27 0.29 0.30"}, "peaks_in_eV_(and_Mb)": {"r²SCAN, whole hole": "534.6 (1.22), 539.2 (0.72)", "r²SCAN, half a hole": "534.7 (1.17), 537.0 (0.99), 538.7 (0.95)", "LAK, whole hole": "534.6 (1.19), 539.2 (0.70)"}, "edge_eV": {"r²SCAN, whole hole": 532.24, "r²SCAN, half a hole": 532.13, "LAK, whole hole": 532.22}, "mean_energy_eV": {"r²SCAN, whole hole": 538.18, "r²SCAN, half a hole": 538.45, "LAK, whole hole": 538.15}}, "absorption_with_the_defect": {"cross-section_in_Mb_at_every_0.5_eV_from_528_eV": {"r²SCAN, whole hole": "0.00 0.00 0.00 0.00 0.00 0.02 0.06 0.16 0.33 0.45 0.50 0.64 0.87 0.99 0.95 0.94 0.95 0.85 0.71 0.67 0.69 0.71 0.74 0.73 0.68 0.63 0.58 0.49 0.40 0.33 0.28 0.27 0.27 0.27 0.27 0.26 0.26 0.27 0.29 0.32 0.34", "r²SCAN, half a hole": "0.00 0.00 0.00 0.00 0.02 0.05 0.12 0.25 0.36 0.40 0.44 0.55 0.72 0.84 0.93 1.06 1.11 0.97 0.86 0.83 0.84 0.90 0.94 0.95 0.97 0.93 0.79 0.63 0.51 0.42 0.37 0.35 0.34 0.33 0.31 0.29 0.29 0.31 0.33 0.36 0.40", "LAK, whole hole": "0.00 0.00 0.00 0.00 0.00 0.02 0.07 0.20 0.36 0.44 0.47 0.61 0.84 0.98 0.94 0.93 0.94 0.84 0.69 0.64 0.65 0.68 0.71 0.71 0.67 0.63 0.57 0.48 0.39 0.32 0.28 0.26 0.25 0.25 0.26 0.25 0.25 0.26 0.28 0.31 0.34"}, "peaks_in_eV_(and_Mb)": {"r²SCAN, whole hole": "534.5 (0.99), 539.1 (0.74)", "r²SCAN, half a hole": "535.9 (1.12), 540.1 (0.97)", "LAK, whole hole": "534.5 (0.98), 539.2 (0.72)"}, "edge_eV": {"r²SCAN, whole hole": 531.78, "r²SCAN, half a hole": 531.51, "LAK, whole hole": 531.66}, "mean_energy_eV": {"r²SCAN, whole hole": 538.32, "r²SCAN, half a hole": 538.63, "LAK, whole hole": 538.27}}, "change_from_the_perfect_film_eV": {"edge": {"r²SCAN, whole hole": -0.46, "r²SCAN, half a hole": -0.62, "LAK, whole hole": -0.56}, "mean energy": {"r²SCAN, whole hole": 0.15, "r²SCAN, half a hole": 0.18, "LAK, whole hole": 0.12}}, "run_times": ["r²SCAN ground state, with core levels and field gradients, in VASP, 2 runs (167 to 168 atoms): 426 to 607 s each on 16 vCPUs (AMD EPYC, Intel Xeon).", "r²SCAN single point with a core hole, and its absorption at that density, in VASP, 2 runs (167 to 168 atoms): 1,577 to 2,739 s each on 16 vCPUs (Intel Xeon).", "r²SCAN single point with half a core hole, and its absorption at that density, in VASP, 2 runs (167 to 168 atoms): 2,494 to 2,523 s each on 16 vCPUs (AMD EPYC).", "LAK single point with a core hole, and its absorption at that density, in VASP, 2 runs (167 to 168 atoms): 1,663 to 2,758 s each on 16 vCPUs (AMD EPYC).", "LAK ground state, with core levels and field gradients, in VASP, 2 runs (167 to 168 atoms): 644 to 793 s each on 16 vCPUs (Intel Xeon)."]}